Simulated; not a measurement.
{"formula": "NaTiCl2F2", "space_group": "C2/c", "property": "magnetic ordering temperature, exchange couplings and magnons", "method": {"name": "r²SCAN+U (U = 1.4 eV on Ti) fit to collinear orders' energies, with a classical Monte Carlo", "program": "The DFT code and UppASD 6.0.2", "known_error": "On oxides and fluorides with a U it was mostly too low, and came within a quarter of the measured ordering temperature for 7 of 9 in our first test but only 1 of 11 in a second, where it gave 0.1 to 2 times the measured one, and it was far too high for a ferromagnetic iodide."}, "notes": ["These values belong to the calculated collinear order, which may well not be the real one, and another order would have others.", "The couplings are from the energies of collinear orders, with the relaxed crystal held. 16 runs were made, in cells of up to 24 atoms. The k-meshes have 24 to 48 points.", "The Curie–Weiss temperature is much rougher than an ordering temperature, and can have the wrong sign where couplings compete.", "A coupling's neighbours are the number of such pairs that an atom of its first site has, on average.", "With the same couplings, quantum spins S would have mean-field and Curie–Weiss temperatures (S + 1)/S times as large as these classical ones.", "With a U the couplings and magnons may still be too strong. Classical spins order too low, which can hide that in the temperature.", "The remaining notes are on the crystal's structure and ground state.", "In our tests on five chlorides and bromides, the gap in r²SCAN with a U was up to 1.5 eV too narrow. We have tested no fluoride, whose gap may be several eV too narrow.", "r²SCAN+U can choose the wrong magnetic order, or give one to a crystal that really has none.", "A U can give moments to a compound with one d electron that really has none, as it does the metal SrVO₃, and VO₂, whose ions really pair."], "caution": "Some of these results are doubtful; see the notes after them.", "values": {"neel_temperature_K": 0.78, "mean_field_temperature_K": 1.9, "curie_weiss_temperature_K": -1.9, "model_keeps_the_order": true, "magnon_bandwidth_meV": 0.96, "fastest_magnon_speed_km_per_s": 0.49, "mean_spins_with_what_they_induce_μB": {"Ti": 1.0}, "chief_couplings": [{"pair": "Ti–Ti", "distance_Å": 4.49, "neighbours": 4, "spins": "opposed", "J_meV": -0.12}]}, "structure": {"cell": {"a": 11.839, "b": 5.925, "c": 6.746, "beta": 91.6}, "sites": [["Na", "4e", 0, 0.0893, 0.25], ["Ti", "4c", 0.25, 0.25, 0], ["Cl", "8f", 0.1715, 0.4248, 0.3039], ["F", "8f", 0.11, 0.1026, 0.9711]], "relaxed_in": "r²SCAN+U (U = 1.4 eV on Ti)", "starting_structure": "a calculated one, made by putting other elements into a structure from the Materials Project or the Crystallography Open Database and relaxing it with the learned potential PET-OMat"}, "ground_state": {"method": "r²SCAN+U", "program": "dft", "energy_above_hull_meV_per_atom": 39, "magnetic_order": "antiferromagnetic", "kind_of_order_is_decided_in_this_method": false}, "notes_on_the_results": {"notes": ["They are fitted to E = −Σ J e·e over pairs of unit vectors, so a positive J favours parallel spins. There are 7 couplings, out to 6.9 Å, which take in those of longer bonds. Of the couplings, 6 are too small to tell from none, and taken as none. The fit misses the energies by 0.01 meV per spin, where those energies span 0.50 meV per spin.", "All of one atom's couplings add up to: Ti +0.48 meV. In such a sum each counts as positive where it favours this order. In the model, parallel spins lie 0.48 meV per spin above this order, with the structure held.", "In the model this order is stable against every small turn, so no spiral, canting or other order lies lower.", "In one direction its order has next to no stiffness, since its layers or chains are hardly coupled or since couplings cancel, and a lone layer or chain of such spins never quite orders. So the Monte Carlo's figure is only an estimate: the temperature at which the order spreads across the finite sample that was simulated, or across one of its layers. Whether and where the real crystal orders would depend on its anisotropy and on quantum fluctuations, which are left out.", "The magnons are from linear spin-wave theory without anisotropy. The long waves' speed in the slowest direction couldn't be settled.", "The remaining notes are on the crystal's structure and ground state.", "Started from a learned potential's guess instead, DFT relaxes the crystal into another form, with space group C2/c and 17.89 Å³ per atom, which is 13 meV per atom lower, and which the energy above the hull doesn't count.", "The magnetic order is undecided, since the lowest states are too close to rank with confidence.", "The gap depends on the order: in r²SCAN+U and on the same k-points, another state, with a net moment of 1.0 μB per formula unit, has a gap that is 0.19 eV narrower."]}, "run_times": {"this_property": ["r²SCAN+U single point, 2 runs (12 atoms, 48 k-points, spin-polarised): 25 to 29 s each on 4 vCPUs (Intel Xeon).", "r²SCAN+U single point, 14 runs (24 atoms, 24 k-points, spin-polarised): 6 to 24 s each on 16 vCPUs, summing to 3.5 min.", "UppASD, classical Heisenberg Monte Carlo temperature scan with the model's ground state and spin waves (2 spins and 4 couplings per cell, supercells of some thousands of spins): 30 s on 16 vCPUs (AMD EPYC).", "Together these used 67 vCPU-minutes."]}}